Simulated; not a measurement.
{"material": "amorphous B₆₁C₃₁N₈ at 1.539 g/cm³", "nominal_atomic_percent": {"B": 61.0, "C": 31.0, "N": 8.0}, "how_its_cells_were_made": "Learned potentials (NEPs) cooled 6 melts of about 100 atoms (starting temperature 2900 to 3600 K) at 7 to 27 K/ps, at the stated density. Of several coolings of each, the amorphous one of lowest energy was annealed by the learned potential PET-MAD. The amorphous ones were 6 from NEP89. VASP, in r²SCAN+rVV10 without spin, then relaxed each glass's atoms at 0 K. Springs hindered gas molecules from forming while it was hot. The density is an input. So fast a quench leaves far more dangling bonds than a real film has, and the composition may really crystallise or unmix.", "remarks": ["Some of these results are doubtful; see the notes after them."], "cell": "Number 3 of 3. One cell's values scatter about the glass's.", "atoms_in_the_cell": {"B": 60, "C": 31, "N": 8}, "structure": {"method": "A learned potential's quench, last relaxed in r²SCAN+rVV10 by our DFT code.", "cubic_cell_side_angstrom": 10.693, "positions_angstrom": {"B": [[10.31, 0.95, 10.26], [2.22, 8.19, 0.96], [5.89, 0.69, 7.51], [1.1, 5.47, 7.57], [2.86, 2.86, 3.7], [1.1, 8.07, 8.07], [5.17, 9.65, 2.05], [4.83, 2.69, 4.35], [8.95, 9.8, 4.81], [8.01, 10.32, 6.02], [8.96, 7.4, 1.14], [2.2, 1.73, 4.97], [1.82, 5.57, 9.89], [2.92, 4.1, 6.14], [9.63, 10.18, 1.55], [0.04, 0.2, 2.79], [3.26, 3.44, 10.1], [8.8, 8.74, 2.11], [4.58, 1.67, 8.65], [4.32, 1.69, 5.84], [9.05, 0.87, 2.44], [7.87, 10.25, 2.08], [2.38, 5.48, 0.99], [1.22, 7.54, 5.8], [0.89, 7.97, 2.18], [9.4, 8.37, 3.83], [8.43, 3.47, 2.2], [9.7, 0.74, 4.13], [0.6, 10.62, 8.08], [1.44, 9.45, 3.2], [0.62, 7.34, 0.62], [6.6, 0.63, 4.91], [1.01, 2.79, 6.98], [2.65, 10.53, 1.54], [6.32, 6.07, 7.29], [4.9, 4.85, 7.6], [1.0, 0.08, 6.37], [10.6, 9.75, 4.25], [7.95, 0.24, 3.78], [4.54, 6.11, 5.65], [10.46, 2.1, 4.92], [6.1, 0.2, 10.24], [3.81, 7.69, 3.5], [1.23, 6.58, 3.09], [0.68, 4.7, 5.17], [8.74, 4.85, 1.31], [6.29, 7.58, 5.02], [2.38, 5.71, 4.14], [9.06, 5.84, 3.09], [1.09, 9.29, 5.46], [10.15, 5.88, 9.96], [10.21, 6.78, 3.96], [10.26, 8.85, 9.97], [9.03, 4.18, 4.0], [4.08, 0.97, 3.39], [10.43, 9.11, 2.64], [6.43, 10.28, 1.07], [1.04, 9.84, 10.32], [6.28, 3.45, 3.94], [7.8, 9.12, 3.5]], "C": [[1.29, 6.96, 7.21], [2.37, 8.12, 2.75], [5.1, 1.1, 4.63], [0.66, 9.21, 8.86], [0.28, 1.19, 8.89], [0.22, 3.62, 9.25], [1.96, 5.25, 2.46], [3.4, 2.86, 5.28], [5.16, 8.5, 3.12], [1.42, 4.28, 6.56], [9.92, 7.35, 10.55], [3.68, 6.52, 4.47], [10.02, 3.48, 10.37], [6.38, 8.41, 3.82], [0.84, 6.34, 4.71], [10.17, 10.18, 0.09], [9.07, 2.18, 1.59], [2.01, 6.78, 0.15], [6.88, 0.31, 6.47], [10.29, 3.67, 4.64], [2.49, 1.23, 3.57], [5.96, 6.73, 6.07], [2.3, 4.29, 3.38], [4.15, 0.06, 2.13], [7.64, 3.66, 3.6], [9.75, 2.2, 0.37], [0.58, 5.08, 9.01], [9.52, 4.72, 0.04], [0.99, 1.62, 5.93], [0.55, 2.52, 8.44], [1.66, 0.37, 2.63]], "N": [[5.72, 0.68, 9.05], [2.69, 4.57, 10.61], [3.87, 2.53, 9.44], [4.01, 5.0, 6.59], [4.71, 1.47, 7.22], [8.55, 6.18, 1.85], [6.03, 5.18, 8.24], [2.24, 9.61, 0.45]]}}, "density": {"method": "It's an input.", "g_per_cm3": 1.54}, "pressure": {"method": "The static pressure at that density, in r²SCAN+rVV10 by our DFT code.", "known_error": "It was within 1.5 GPa of VASP's in 19 films. It depends on the quench, and isn't a prediction of a deposited film's stress.", "gpa": -4.5}, "thermal_conductivity": {"method": "Calculated by the harmonic theory of Allen and Feldman, in r²SCAN+rVV10 without spin, by our plane-wave PAW DFT code. That relaxed the cell's atoms again at its volume, to 0.003 eV/Å, and found its force constants by perturbation theory, at 500 eV and the k-point (¼, ¼, ¼). They were interpolated to 4×4×4 wavevectors. The long-ranged forces of the Born charges are left out in this cell, where the filled and empty levels at that k-point, which may be a defect's, lie within 0.5 eV, and the levels there are smeared by 0.05 eV. A mode's diffusivity sums its couplings to the others by the heat flux, and we gave that sum's delta function a Gaussian's standard deviation of 2.2 meV, which is four spacings of the lower half of the modes. The modes have Bose–Einstein statistics, and the structure is frozen at every temperature. Anharmonicity, the long free paths of sound waves, any electrons' heat and a film's interfaces are left out.", "known_error": "It failed its check, and can read far too low. For 17 films of silicon nitride, silicon and carbon at room temperature, it gave a median 0.7 of the measured value, and 0.4 to 1.0 for eight in ten. It told them apart no better than one constant does. Hydrogenated silicon came out at a third of the measured value, and a bulk diamond-like carbon at under a tenth. Three carbon films read 0.8 to 1.5 at room temperature, and 0.4 to 0.9 at 100 K.", "at_300_k_w_per_m_k": 1.06, "along_x_y_and_z_at_300_k_w_per_m_k": [0.752, 1.41, 1.02], "by_temperature_w_per_m_k": {"100 K": 0.313, "150 K": 0.533, "200 K": 0.742, "250 K": 0.918, "300 K": 1.06, "400 K": 1.26, "500 K": 1.38, "600 K": 1.46}}, "notes_on_the_results": {"remarks": ["At this density 3 of the 6 melts ended with a large hole, or with no network that runs through the cell in all three directions, and are left out.", "The cells that count have small voids, as 5% of their volume lies over 2.5 Å from any atom."]}, "run_times": ["r²SCAN+rVV10 relaxation, perturbation theory and Allen–Feldman sums in our DFT code (99 atoms): 416 s on 16 vCPUs (AMD EPYC)."]}